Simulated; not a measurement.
{"formula": "Ba2YInTe5", "space_group": "Cmc2_1", "property": "spontaneous polarisation and its reversal", "method": {"name": "r²SCAN+rVV10, with a search for a non-polar structure from which the Berry phase could be followed, at 0 K", "program": "The DFT code, with our own scripts for that search", "known_error": "In our tests on eight crystals a second program repeated the reference's energy within about 4 meV per atom, but those references all had sound paths to their crystals, and lay less than 200 meV per atom above them."}, "notes": ["The reference was relaxed with its symmetry held, and is given with its own axes, origin and order of sites.", "The search went on to far references, which take a large shear, or a shift of over 1.2 Å for some atom or 0.56 Å as a root mean square.", "Of two far references that were found, DFT was given only the one that a learned potential, PET-OMat, chose after relaxing each itself. No value here is the potential's.", "The values leave out spin–orbit coupling.", "The remaining notes are on the crystal's structure and ground state.", "Without spin–orbit coupling, a narrow gap in r²SCAN+rVV10 of a compound of Sb, Te, Hg or Tl can be too wide as well as too narrow.", "With spin–orbit coupling a gap in r²SCAN+rVV10 is usually too narrow, so it needn't be nearer the real one than the gap without."], "caution": "Some of these results are doubtful; see the notes after them.", "values": {"spontaneous_polarisation_μC_per_cm2": null, "switching_barrier_upper_bound_meV_per_atom": null, "polar_well_depth_upper_bound_meV_per_atom": null, "ideal_switching_field_upper_bound_MV_per_cm": null, "reference_energy_above_the_crystal_meV_per_atom": 141, "reference_structure": {"space_group": "Cmcm", "cell": {"a": 4.695, "b": 20.566, "c": 13.541}, "sites": [["Ba", "8f", 0, 0.3908, 0.06], ["Y", "4c", 0, 0.7244, 0.25], ["In", "4c", 0, 0.0945, 0.25], ["Te", "4a", 0, 0, 0], ["Te", "4c", 0, 0.5251, 0.25], ["Te", "4c", 0, 0.8631, 0.25], ["Te", "8f", 0, 0.1994, 0.1009]]}}, "structure": {"cell": {"a": 4.545, "b": 20.228, "c": 14.189}, "sites": [["Ba", "4a", 0, 0.1191, 0], ["Ba", "4a", 0, 0.1304, 0.3663], ["Y", "4a", 0, 0.2088, 0.6642], ["In", "4a", 0, 0.444, 0.249], ["Te", "4a", 0, 0.049, 0.6316], ["Te", "4a", 0, 0.2922, 0.0207], ["Te", "4a", 0, 0.3097, 0.3174], ["Te", "4a", 0, 0.3563, 0.681], ["Te", "4a", 0, 0.4956, 0.921]], "relaxed_in": "r²SCAN+rVV10", "starting_structure": "a measured one from the Crystallography Open Database"}, "ground_state": {"method": "r²SCAN+rVV10", "program": "dft", "energy_above_hull_meV_per_atom": 0, "magnetic_order": "none"}, "notes_on_the_results": {"notes": ["No polarisation or barrier is given. The reference is a non-polar structure halfway to the reversed crystal, but it has no gap, or one under 0.15 eV, in r²SCAN+rVV10 (whose gaps are usually too narrow). Each atom is taken straight to a nearby place of its kind in the reversed copy, so routes on which a group turns far, and most on which layers slide, aren't tried.", "With no path to it, a reference this high says little of how firmly the crystal is polar, and no depth is given for the polar well.", "A far one, in space group C2/c, lies 193 meV per atom above the crystal. It gives no polarisation, since it has no gap, or one under 0.15 eV, in r²SCAN+rVV10 (whose gaps are usually too narrow)."]}, "run_times": {"this_property": ["r²SCAN+rVV10 relaxation, 7 runs (18 atoms): from 21 s (144 k-points, 2 steps) to 66 s (160 k-points, 5 steps) on 16 vCPUs (AMD EPYC), summing to 4.8 min.", "r²SCAN+rVV10 single point with band energies, 4 runs (18 atoms, 80 k-points): from 13 s (bands at 4 k-points) to 37 s (bands at 99 k-points) on 16 vCPUs (AMD EPYC), summing to 81 s.", "The learned potential PET-OMat, screening of polarisation-switching paths (18 atoms, 2 paths): 16 s on 4 vCPUs (Intel Xeon).", "Together these used 1.7 vCPU-hours."]}}